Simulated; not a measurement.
{"series": "Capture at the levels of Y_Hf–H_i in Hf₀.₅Zr₀.₅O₂ in hafnia's polar orthorhombic form, with Hf and Zr in alternate (001) planes", "what_changes": "the charge", "about": "These values are gathered from the members' own records, and the series may have further members that aren't given here. A pair of members is compared in the methods that have both. The methods disagree on it if two put it in opposite orders, each by more than any stated margin, and it's otherwise too close to tell if one is within that margin. Signs are counted likewise. A percentage is null where the mean size is within the margin. Agreement between methods doesn't show that they're right.", "quantities": [{"quantity": "the level above the valence band, in eV", "methods_and_checks": ["DFT, in supercells of 120 to 224 sites, with the screened hybrid HSE06, r²SCAN with 1/ε∞ of exact exchange (DD-r²SCAN), the middle-range hybrid HISS and plain r²SCAN. Each has its own band edges and its own curves, along the line between the two charges' minima. A small v is a vacancy. HSE06's levels passed their lab check, missing 55 measured ones, mostly in Si, Ge and GaN, by 0.13 eV on average (10% of the gap), while HISS's and r²SCAN's failed it. HSE06's differences within a host missed by 0.14 eV, nearly their own mean size, its only three in oxides were about 0.4 eV too shallow, and no gate oxide or silicon nitride was checked."], "members": [{"member": "(+1/0)", "note": "Its own record has further notes. It's outside the gap in r²SCAN.", "HSE06": 0.45, "DD-r²SCAN": 0.81, "HISS": 0.92, "r²SCAN": -0.16}, {"member": "(0/-1)", "note": "-1 is never the stable charge. Its own record has further notes. It's outside the gap in r²SCAN.", "HSE06": 5.39, "DD-r²SCAN": 5.77, "HISS": 6.13, "r²SCAN": 4.51}], "agreement": {"margin": 0.03, "all methods": {"on_each_pair's_order": {"disagree": 0}}, "DD-r²SCAN against HSE06": {"on_each_member's_sign": {"agree": 2, "disagree": 0}, "on_each_pair's_order": {"disagree": 0}, "mean_difference": 0.37, "mean_absolute_difference_as_percent_of_the_mean_size": 12.7, "mean_absolute_difference_in_changes_between_members_as_percent_of_their_mean_size": 0.4}, "HISS against HSE06": {"on_each_member's_sign": {"agree": 2, "disagree": 0}, "on_each_pair's_order": {"disagree": 0}, "mean_difference": 0.605, "mean_absolute_difference_as_percent_of_the_mean_size": 20.7, "mean_absolute_difference_in_changes_between_members_as_percent_of_their_mean_size": 5.5}, "r²SCAN against HSE06": {"on_each_pair's_order": {"disagree": 0}, "mean_difference": -0.745, "mean_absolute_difference_as_percent_of_the_mean_size": 25.5, "mean_absolute_difference_in_changes_between_members_as_percent_of_their_mean_size": 5.5}}}, {"quantity": "the mean of the two charges' relaxation energies, in eV", "methods_and_checks": ["DFT, in supercells of 120 to 224 sites, with the screened hybrid HSE06, r²SCAN with 1/ε∞ of exact exchange (DD-r²SCAN), the middle-range hybrid HISS and plain r²SCAN. Each has its own band edges and its own curves, along the line between the two charges' minima. A small v is a vacancy. These missed their lab check: 20 in HSE06, mostly in GaN, were too large by 0.17 eV on average (53% of their mean), as an offset and not a factor, though changes within a host were good to 28%."], "members": [{"member": "(+1/0)", "note": "Its own record has further notes. HSE06's, DD-r²SCAN's and r²SCAN's rest on an extended curve.", "HSE06": 1.22, "DD-r²SCAN": 1.27, "HISS": 1.39}, {"member": "(0/-1)", "note": "-1 is never the stable charge. Its own record has further notes. HSE06's, DD-r²SCAN's, HISS's and r²SCAN's rest on an extended curve.", "HSE06": 1.07, "DD-r²SCAN": 1.18, "HISS": 1.16}]}, {"quantity": "the classical barrier to capturing an electron, in eV, where the level is in the gap and the curves give one under 2.5", "methods_and_checks": ["DFT, in supercells of 120 to 224 sites, with the screened hybrid HSE06, r²SCAN with 1/ε∞ of exact exchange (DD-r²SCAN), the middle-range hybrid HISS and plain r²SCAN. Each has its own band edges and its own curves, along the line between the two charges' minima. A small v is a vacancy. These missed their lab check: half of 16 in HSE06 were 0.12 to 2.3 eV where the measured activation energy is under 0.09, so a high one doesn't show that the real capture is slow."], "members": [{"member": "(+1/0)", "note": "Its own record has further notes."}, {"member": "(0/-1)", "note": "-1 is never the stable charge. Its own record has further notes. HSE06's, DD-r²SCAN's and HISS's rest on an extended curve.", "DD-r²SCAN": 0.07}]}]}